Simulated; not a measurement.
{"formula": "La7Zn", "space_group": "Fm-3m", "property": "plasma frequency and Fermi velocity", "method": {"name": "r²SCAN", "program": "The DFT code and BoltzTraP2 26.3.1", "known_error": "In our tests on 28 metals, its plasma frequencies missed the measured ones by 13% in the median and were mostly too high, most of all in the magnets Fe and FeSn, at 1.7 and 2.6 times the measured."}, "notes": ["BoltzTraP2 interpolated the bands from 3276 irreducible k-points. The sums over the Fermi surface are at 300 K, without spin–orbit coupling. The plasma frequency is Drude's, unscreened. All electrons are taken to have one mean free path λ, which isn't calculated. Correlations that make electrons heavier are left out."], "values": {"plasma_frequency_eV": 3.13, "rms_fermi_velocity_1e5_m_per_s": 3.37, "resistivity_times_mean_free_path_1e-16_ohm_m2": 18.1}, "structure": {"cell": {"a": 10.183}, "sites": [["La", "4a", 0, 0, 0], ["La", "24d", 0, 0.25, 0.25], ["Zn", "4b", 0.5, 0.5, 0.5]], "relaxed_in": "r²SCAN", "starting_structure": "a calculated one from the Alexandria database"}, "ground_state": {"method": "r²SCAN", "program": "dft", "energy_above_hull_meV_per_atom": 75, "magnetic_order": "none"}, "notes_on_the_results": {"notes": ["On their own k-mesh, these sums have 1.09 states per eV and atom at the Fermi level."]}, "run_times": {"this_property": ["r²SCAN single point with band energies, 3 runs (8 atoms, 6×6×6 k-mesh): from 13 s (bands at 20 k-points) to 32 s (bands at 84 k-points) on 4 vCPUs (AMD EPYC), summing to 61 s.", "r²SCAN single point with band energies, 11 runs (8 atoms, 6×6×6 k-mesh): from 12 s (bands at 195 k-points) to 53 s (bands at 1,638 k-points) on 16 vCPUs (AMD EPYC), summing to 4.6 min.", "BoltzTraP2, band interpolation and Boltzmann transport, 6 runs (8 atoms): from 4 s (9 bands, 20 irreducible k-points) to 28 s (10 bands, 1,240 irreducible k-points) on 4 vCPUs (AMD EPYC), summing to 54 s.", "BoltzTraP2, band interpolation and Boltzmann transport (8 atoms, 10 bands, 3,276 irreducible k-points): 2.9 min on 32 vCPUs (AMD EPYC).", "Together these used 2.9 vCPU-hours."]}}